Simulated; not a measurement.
{"formula": "Li2TlPS4", "space_group": "I-42m", "property": "band gap", "method": {"name": "HSE06, without phonons or spin–orbit coupling, but for the values that name the coupling", "program": "dft", "known_error": "In our tests on 150 semiconductors to which it gave 1 to 4 eV, HSE06 missed the measured gap by 0.3 eV on average, and was up to about 1 eV too narrow in ionic ones."}, "notes": ["HSE06's band edges were sought on its k-mesh, at points where the ground state's bands lie at or near their edges, and where its own levels pointed to a narrower gap. So a place that symmetry doesn't fix is usually taken from those bands, and is only rough.", "The change that spin–orbit coupling makes to the gap is from HSE06 made self-consistent with it.", "Coordinates of k are in the reciprocal axes of the conventional cell."], "values": {"band_gap_eV": 2.91, "gap_type": "indirect", "valence_top_at": "zone-boundary point k = (0.5, 0, 0.5)", "conduction_bottom_at": "zone-boundary point k = (0, 0, 1)", "least_direct_gap_eV": 3.18, "least_direct_gap_at": "near k = (0.16, 0, 1)", "band_gap_with_spin_orbit_eV": 2.91, "least_direct_gap_with_spin_orbit_eV": 3.16}, "structure": {"cell": {"a": 6.539, "c": 8.142}, "sites": [["Li", "4d", 0, 0.5, 0.25], ["Tl", "2a", 0, 0, 0], ["P", "2b", 0, 0, 0.5], ["S", "8i", 0.1825, 0.1825, 0.3564]], "relaxed_in": "r²SCAN", "starting_structure": "a calculated one from the Alexandria database"}, "ground_state": {"method": "r²SCAN", "program": "dft", "energy_above_hull_meV_per_atom": 6, "band_gap_eV": 2.33, "band_gap_with_spin_orbit_eV": 2.33, "magnetic_order": "none"}, "run_times": {"this_property": ["HSE06 single point with band energies, 2 runs (8 atoms): 8 s (3×3×3 k-mesh, bands at 3 k-points) and 11 s (75 k-points, bands at 5 k-points) on 16 vCPUs (AMD EPYC).", "HSE06+SOC single point with band energies (8 atoms, 3×3×3 k-mesh, bands at 3 k-points): 39 s on 16 vCPUs (AMD EPYC).", "Together these used 15 vCPU-minutes."]}}